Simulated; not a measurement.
{"formula": "NpGeBr6", "space_group": "C2/m", "property": "magnetic ordering temperature, exchange couplings and magnons", "method": {"name": "r²SCAN+rVV10 fit to collinear orders' energies, with a classical Monte Carlo", "program": "The DFT code and UppASD 6.0.2", "known_error": "Our tests had too few crystals with such spins to give its error."}, "notes": ["These values belong to the calculated collinear order, which may well not be the real one, and another order would have others.", "The couplings are from the energies of collinear orders, with the relaxed crystal held. 16 runs were made, in cells of up to 32 atoms. The k-meshes have 12 to 24 points.", "The Curie–Weiss temperature is much rougher than an ordering temperature, and can have the wrong sign where couplings compete.", "With the same couplings, quantum spins S would have mean-field and Curie–Weiss temperatures (S + 1)/S times as large as these classical ones.", "The remaining notes are on the crystal's structure and ground state.", "A partly filled 5f shell has several states in r²SCAN, and a calculation can end in one that is up to 0.1 eV per atom above the lowest, with another gap and another ranking of the magnetic orders.", "The ground state's moments on neptunium are the spins alone, without the orbital moments that spin–orbit coupling brings. The real moments on neptunium, and their order, may be quite different, or they may vanish.", "r²SCAN puts the filled 5f levels of neptunium too high and the empty ones too low, so the real gap may be much wider than r²SCAN's, as it was by 1.5 to 2 eV in our tests of three dioxides.", "r²SCAN+rVV10 can choose the wrong magnetic order, or give one to a crystal that really has none."], "caution": "Some of these results are doubtful; see the notes after them.", "values": {"neel_temperature_K": null}, "structure": {"cell": {"a": 6.865, "b": 11.579, "c": 6.859, "beta": 107.25}, "sites": [["Np", "2a", 0, 0, 0], ["Ge", "2d", 0, 0.5, 0.5], ["Br", "4i", 0.2509, 0, 0.7538], ["Br", "8j", 0.2478, 0.163, 0.2511]], "relaxed_in": "r²SCAN+rVV10", "starting_structure": "a calculated one from the Alexandria database"}, "ground_state": {"method": "r²SCAN+rVV10", "program": "dft", "energy_above_hull_meV_per_atom": 83, "magnetic_order": "antiferromagnetic"}, "notes_on_the_results": {"notes": ["Because of the f moments of Np, none of the figures below is given as a value.", "They are fitted to E = −Σ J e·e over pairs of unit vectors, so a positive J favours parallel spins. There are 5 couplings, out to 8.9 Å, which take in those of longer bonds. Of the couplings, 1 is too small to tell from none, and taken as none. The fit misses the energies by 0.04 meV per spin, where those energies span 3.6 meV per spin. The spins are Np 3.0 μB, by the orders' net moments. Spin–orbit coupling is left out, and the functional describes the f moments of Np badly, so what follows may be far from the truth. One of the orders lies 0.11 meV per spin below the calculated order.", "The chief couplings in meV, each with the first atom's number of such neighbours and how their spins lie: Np–Np −0.31 (2 at 6.86 Å, opposed), +0.12 (2 at 6.86 Å, parallel), −1.40 (2 at 8.14 Å, opposed), +0.03 (4 at 8.85 Å, opposed).", "All of one atom's couplings add up to: Np +3.53 meV. In such a sum each counts as positive where it favours this order. In the model, parallel spins lie 3.3 meV per spin above this order, with the structure held.", "Cooled in UppASD, the model ends in another collinear order, 0.13 meV per spin below this order. That gain is 6.7% of the cooled state's energy. In that state the Np–Np pairs at 8.85 Å that are opposed in this order have a mean cosine of +1.00.", "In a classical Monte Carlo (UppASD) the cooled state orders at 7.9 K, against 15 K in mean field. That state isn't the collinear order that was calculated. The Curie–Weiss temperature is −12 K for these classical spins."]}, "run_times": {"this_property": ["r²SCAN+rVV10 single point, 14 runs (spin-polarised): from 24 s (16 atoms, 24 k-points) to 3.6 min (32 atoms, 12 k-points) on 16 vCPUs, summing to 19 min.", "r²SCAN+rVV10 single point, 2 runs (16 atoms, 18 k-points, spin-polarised): 77 s to 2.2 min each on 4 vCPUs (Intel Xeon).", "UppASD, classical Heisenberg Monte Carlo temperature scan with the model's ground state (2 spins and 10 couplings per cell, supercells of some thousands of spins): 27 s on 16 vCPUs (AMD EPYC).", "Together these used 5.4 vCPU-hours."]}}